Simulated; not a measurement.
{"formula": "BaSrCdBiAs", "space_group": "Cmc2_1", "property": "band gap", "method": {"name": "HSE06, without phonons or spin–orbit coupling, but for the values that name the coupling", "program": "dft", "known_error": "In our tests on 56 compounds of Tl, Pb or Bi, HSE06 without spin–orbit coupling missed the measured gap by 0.5 eV on average, and was usually too wide."}, "notes": ["The change that spin–orbit coupling makes to the gap is from HSE06 made self-consistent with it.", "The gap with the coupling is the one to compare with measurement.", "In our tests on 16 gaps under 4 eV, HSE06 with the coupling was 0.2 eV narrower than measured on average, and it can be 1 eV narrower in an ionic crystal.", "The remaining notes are on the crystal's structure and ground state.", "The ground state's two gaps alone don't show whether spin–orbit coupling has inverted the bands."], "caution": "Some of these results are doubtful; see the notes after them.", "structure": {"cell": {"a": 4.712, "b": 17.538, "c": 8.096}, "sites": [["Ba", "4a", 0, 0.2209, 0], ["Sr", "4a", 0, 0.0305, 0.3766], ["Cd", "4a", 0, 0.4083, 0.2113], ["Bi", "4a", 0, 0.4265, 0.5892], ["As", "4a", 0, 0.1625, 0.6211]], "relaxed_in": "r²SCAN+rVV10", "starting_structure": "a calculated one from the Open Quantum Materials Database"}, "values": {"band_gap_eV": 0.59, "gap_type": "direct", "valence_top_at": "Γ", "conduction_bottom_at": "Γ", "least_direct_gap_eV": 0.59, "band_gap_with_spin_orbit_eV": 0.32, "gap_type_with_spin_orbit": "indirect, but nearly direct", "least_direct_gap_with_spin_orbit_eV": 0.34}, "ground_state": {"method": "r²SCAN+rVV10", "program": "dft", "energy_above_hull_meV_per_atom": 8, "band_gap_eV": 0.38, "band_gap_with_spin_orbit_eV": 0.18, "magnetic_order": "none"}, "notes_on_the_results": {"notes": ["In so narrow a gap the coupling may have inverted the bands, which this calculation doesn't check."]}, "run_times": {"this_property": ["HSE06 single point (10 atoms, 48 k-points): 22 s on 16 vCPUs (Intel Xeon).", "HSE06 single point with band energies, 2 runs (10 atoms, bands at 1 k-point): 9 s (12 k-points) and 22 s (36 k-points) on 16 vCPUs.", "HSE06+SOC single point with band energies, 4 runs (10 atoms, 36 k-points): from 2.8 min (bands at 2 k-points) to 5.6 min (bands at 7 k-points) on 32 vCPUs (Intel Xeon), summing to 19 min.", "Together these used 10 vCPU-hours."]}}